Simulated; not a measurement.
{"formula": "NbSi2", "space_group": "P6_222", "property": "Raman spectrum", "method": {"name": "harmonic modes at Γ, from force constants by perturbation theory in r²SCAN", "program": "The DFT code, with our own scripts for the modes and their symmetries", "known_error": "In our tests on 8 metals, half of 23 measured Raman lines were met within 2.1%, but three were 13 to 15% off."}, "notes": ["The lines' areas aren't calculated.", "The k-points can move a metal's low modes far: in our tests a denser mesh raised one by half in one metal, and made a large imaginary one real in another."], "caution": "Some of these results are doubtful; see the notes after them.", "structure": {"cell": {"a": 4.796, "c": 6.579}, "sites": [["Nb", "3c", 0.5, 0, 0], ["Si", "6i", 0.1584, 0.3168, 0]], "relaxed_in": "r²SCAN", "starting_structure": "a measured one from the Crystallography Open Database"}, "values": {"lines_allowed_by_symmetry": 9, "strongest_line_cm-1": null, "strongest_line_percent_of_area": null, "strongest_line_efficiency_1e-9_per_cm_per_sr": null, "total_efficiency_1e-9_per_cm_per_sr": null, "lines": [{"frequency_cm-1": 201, "symmetry": "E1", "kinetic_energy_and_motion": "Nb 72%, Si 28%"}, {"frequency_cm-1": 206, "symmetry": "E2", "kinetic_energy_and_motion": "Nb 74%, Si 26%"}, {"frequency_cm-1": 240, "symmetry": "E1", "kinetic_energy_and_motion": "Si 78%, Nb 22%"}, {"frequency_cm-1": 270, "symmetry": "E1", "kinetic_energy_and_motion": "Si 74%, Nb 26%"}, {"frequency_cm-1": 292, "symmetry": "E2", "kinetic_energy_and_motion": "Si 84%, Nb 16%; stretches Si–Si and Nb–Si"}, {"frequency_cm-1": 334, "symmetry": "E2", "kinetic_energy_and_motion": "Si 93%; stretches Si–Si"}, {"frequency_cm-1": 352, "symmetry": "A1", "kinetic_energy_and_motion": "Si 100%; stretches Si–Si and Nb–Si"}, {"frequency_cm-1": 365, "symmetry": "E1", "kinetic_energy_and_motion": "Si 82%, Nb 18%; stretches Nb–Si"}, {"frequency_cm-1": 396, "symmetry": "E2", "kinetic_energy_and_motion": "Si 96%; stretches Nb–Si"}], "optical_modes_by_where_symmetry_allows_them": {"Raman": "A1 + 4E2", "infrared": "2A2", "Raman and infrared": "4E1", "neither Raman nor infrared": "3B1 + 2B2"}}, "ground_state": {"method": "r²SCAN", "program": "dft", "energy_above_hull_meV_per_atom": 0, "magnetic_order": "none"}, "notes_on_the_results": {"notes": ["In r²SCAN the crystal has no gap, so any laser would be in resonance.", "A separate calculation of its harmonic spectrum, by frozen waves, found no imaginary mode at its own wavevectors."]}, "run_times": {"this_property": ["r²SCAN DFPT Γ-point phonons with their ground state (9 atoms, 968 k-points): 3.3 min on 16 vCPUs (AMD EPYC)."]}}